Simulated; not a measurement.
{"formula": "C18H11ClN2S", "space_group": "P-1", "property": "relaxed structure and formation energy", "method": {"name": "r²SCAN+rVV10", "program": "dft", "known_error": "On molecular and organic crystals with hydrogen in our tests, none with a Hubbard U, it put 14 formation energies 0.1 eV per atom below their measured enthalpies, and made volumes 5% too small, on average. Its competing phases and elements may have used any of our builds. Put on one zero, their energies agreed within 0.13 meV per atom in nine of ten, but about one magnetic run in fifty ended in another state."}, "notes": ["The hull is built from a list of measured and predicted phases of these elements, in the same method. Most of those were relaxed by a learned potential and then loosely by DFT, which in a few left the potential's cell as it was.", "The formation energy leaves out zero-point energy, which matters with so much hydrogen.", "The cohesive energy is relative to free atoms, and not to free molecules.", "An organic compound can lie far above the hull and still keep, since its bonds change only over high barriers.", "The groups are judged by their atoms' distances, and leave out bonds to metals.", "A label such as C1 counts that element's sites, in the structure's order.", "The formation energy is relative to graphite, H₂ molecules, N₂ molecules, orthorhombic S₈ and Cl₂ molecules.", "Our list of phases has no other structure of this formula, so none was compared.", "In a crystal of molecules, the gap in r²SCAN+rVV10 was typically 35 to 45% narrower than by G₀W₀ in our tests."], "structure": {"cell": {"a": 7.434, "b": 8.7, "c": 11.477, "alpha": 91.28, "beta": 102.82, "gamma": 99.39}, "sites": [["C", "2i", 0.0024, 0.0816, 0.1537], ["C", "2i", 0.0472, 0.6865, 0.7459], ["C", "2i", 0.0721, 0.2155, 0.2293], ["C", "2i", 0.0778, 0.6767, 0.087], ["C", "2i", 0.0809, 0.7399, 0.3269], ["C", "2i", 0.0877, 0.3308, 0.8748], ["C", "2i", 0.0884, 0.3002, 0.7558], ["C", "2i", 0.1881, 0.9532, 0.8988], ["C", "2i", 0.2372, 0.7216, 0.7996], ["C", "2i", 0.2463, 0.7186, 0.1704], ["C", "2i", 0.2503, 0.7508, 0.2911], ["C", "2i", 0.2553, 0.0558, 0.573], ["C", "2i", 0.3074, 0.8542, 0.8765], ["C", "2i", 0.3524, 0.2061, 0.431], ["C", "2i", 0.3466, 0.6158, 0.5246], ["C", "2i", 0.4265, 0.0962, 0.6538], ["C", "2i", 0.4313, 0.7982, 0.3767], ["C", "2i", 0.4714, 0.7386, 0.4906], ["H", "2i", -0.008, 0.584, 0.6854], ["H", "2i", 0.075, 0.6505, -0.0061], ["H", "2i", 0.0793, 0.7648, 0.4196], ["H", "2i", 0.0963, 0.0053, 0.1364], ["H", "2i", 0.1409, 0.9776, 0.5969], ["H", "2i", 0.2189, 0.3092, 0.7274], ["H", "2i", 0.2422, 0.0575, 0.9576], ["H", "2i", 0.3295, 0.6446, 0.7814], ["H", "2i", 0.3764, 0.7228, 0.1415], ["H", "2i", 0.4558, 0.8799, 0.9184], ["H", "2i", 0.4499, 0.045, 0.7396], ["N", "2i", 0.2185, 0.1075, 0.4627], ["N", "2i", 0.2509, 0.5114, 0.553], ["S", "2i", 0.3167, 0.2719, 0.2851], ["Cl", "2i", 0.3004, 0.3809, 0.9783]], "relaxed_in": "r²SCAN+rVV10", "before_relaxation": {"source": "a measured one from the Crystallography Open Database", "space_group": "P-1", "cell": {"a": 7.488, "b": 9.069, "c": 11.678, "alpha": 90.67, "beta": 103.4, "gamma": 100.05}, "sites": [["C", "2i", 0.0042, 0.0877, 0.1615], ["C", "2i", 0.0536, 0.6917, 0.7499], ["C", "2i", 0.0686, 0.2182, 0.2317], ["C", "2i", 0.0776, 0.6791, 0.0943], ["C", "2i", 0.0821, 0.7373, 0.3289], ["C", "2i", 0.0857, 0.3294, 0.8696], ["C", "2i", 0.0871, 0.3017, 0.7533], ["C", "2i", 0.1855, 0.9509, 0.892], ["C", "2i", 0.2408, 0.7306, 0.803], ["C", "2i", 0.2464, 0.7184, 0.1772], ["C", "2i", 0.2503, 0.749, 0.2953], ["C", "2i", 0.2586, 0.0564, 0.5672], ["C", "2i", 0.3065, 0.8603, 0.875], ["C", "2i", 0.3501, 0.21, 0.4309], ["C", "2i", 0.3501, 0.6149, 0.5254], ["C", "2i", 0.429, 0.0973, 0.6472], ["C", "2i", 0.4321, 0.7962, 0.381], ["C", "2i", 0.4746, 0.7366, 0.4919], ["H", "2i", 0.0095, 0.6045, 0.7015], ["H", "2i", 0.0752, 0.6588, 0.0157], ["H", "2i", 0.0831, 0.7559, 0.4075], ["H", "2i", 0.0864, 0.0261, 0.1499], ["H", "2i", 0.1665, 0.988, 0.5895], ["H", "2i", 0.1993, 0.3091, 0.7305], ["H", "2i", 0.2302, 0.0388, 0.9394], ["H", "2i", 0.3231, 0.6697, 0.7906], ["H", "2i", 0.358, 0.7243, 0.1539], ["H", "2i", 0.4328, 0.8859, 0.9119], ["H", "2i", 0.4507, 0.0538, 0.7196], ["N", "2i", 0.2186, 0.1094, 0.4596], ["N", "2i", 0.257, 0.516, 0.5534], ["S", "2i", 0.3112, 0.2798, 0.2886], ["Cl", "2i", 0.2974, 0.3765, 0.9734]]}}, "values": {"formation_energy_eV_per_atom": 0.062, "energy_above_hull_meV_per_atom": 284, "cohesive_energy_eV_per_atom": 5.35, "band_gap_eV": 2.84, "gap_is_direct": false, "least_direct_gap_eV": 2.88, "density_g_per_cm3": 1.5, "volume_Å3_per_atom": 10.8, "magnetic_order": "none", "covalent_groups_of_non_metals_per_formula_unit": {"C18H11ClN2S": 1}, "dimensions_of_bonding": 0, "is_polar": false, "nearest_neighbours_Å": {"C–H": 1.08, "C–N": 1.16, "C–C": 1.39, "C–Cl": 1.74, "C–S": 1.76}, "neighbours": {"C1, C2, C4, C5, C7, C8, C9, C10, C13 and C16": "1 H at 1.08 to 1.09 Å and 2 C at 1.39 to 1.40 Å (C–C–C 119 to 121°)", "C3": "2 C at 1.39 Å (121° apart) and 1 S at 1.77 Å", "C6": "2 C at 1.39 Å (122° apart) and 1 Cl at 1.74 Å", "C11, C17 and C18": "3 C at 1.39 to 1.47 Å", "C12": "1 H at 1.09 Å, 1 N at 1.34 Å and 1 C at 1.39 Å (N–C–C 124°)", "C14": "1 N at 1.32 Å, 1 C at 1.42 Å (N–C–C 123°) and 1 S at 1.76 Å", "C15": "1 N at 1.16 Å and 1 C at 1.42 Å (N–C–C 177°)", "H1, H2, H3, H4, H5, H6, H7, H8, H9, H10 and H11": "1 C at 1.08 to 1.09 Å", "N1": "2 C at 1.32 and 1.34 Å (118° apart)", "N2": "1 C at 1.16 Å", "S": "2 C at 1.76 and 1.77 Å (103° apart)", "Cl": "1 C at 1.74 Å"}, "lowest_mixture_of_other_formulas": [{"formula": "C", "share_of_atoms": 0.523}, {"formula": "NH4Cl", "space_group": "P-43m", "share_of_atoms": 0.182, "formation_energy_eV_per_atom": -0.706, "structure_is_from": "the Materials Project"}, {"formula": "(NH4)2S", "space_group": "Fm-3m", "share_of_atoms": 0.125, "formation_energy_eV_per_atom": -0.377, "structure_is_from": "OQMD"}, {"formula": "CH4", "space_group": "I-43m", "share_of_atoms": 0.114, "formation_energy_eV_per_atom": -0.258, "structure_is_from": "the Materials Project"}, {"formula": "(NH4)2S5", "space_group": "P2_1/c", "share_of_atoms": 0.057, "formation_energy_eV_per_atom": -0.3, "structure_is_from": "the Materials Project"}], "energy_above_that_mixture_meV_per_atom": 284}, "measured": ["Measured at an unlisted temperature: a = 7.488 Å, b = 9.069 Å, c = 11.678 Å, α = 90.67°, β = 103.40° and γ = 100.05° (Das et al., Organic letters, 2013; COD 1513151). The relaxed volume is 6.0% smaller. In the measured cell, the relaxed fractional coordinates put every atom but H within 0.11 Å of its measured place, and every H within 0.28 Å. A measured place of H is often rough, above all where it was found with X-rays, which hardly see H and put it too near the atom that it is bonded to."], "notes_on_the_results": {"notes": ["DFT reaches this structure both by itself and after a learned potential has taken the relaxation's first steps. No distortion of lower symmetry was looked for, except any that an order of spins or orbitals brings, so the crystal may be unstable against one.", "Its volume ends 6% smaller than in the measured structure from which it began. The calculation leaves out thermal and zero-point expansion.", "The strongest bonds, judged by their lengths, form separate C₁₈H₁₁N₂SCl groups, and the shortest contact between those is H–H at 2.35 Å. Between atoms other than H it is C–N at 3.25 Å.", "No moments survive from a start with parallel spins.", "The band gap is indirect, from a point near k = (0.22, 0, −0.22) to the zone-boundary point k = (0.5, −0.5, 0). The least direct gap lies at a point near k = (−0.33, 0.2, 0.24). Here k is in the reciprocal axes of the conventional cell."]}, "run_times": {"relaxation_and_ground_state": ["The learned potential PET-MAD, first guess at the structure, which DFT may not use (66 atoms): 49 s on 4 vCPUs (AMD EPYC).", "r²SCAN+rVV10 single point, 2 runs (66 atoms, 12 k-points, spin-polarised): 17 to 18 s each on 16 vCPUs.", "r²SCAN+rVV10 relaxation, 5 runs (66 atoms): from 13 s (12 k-points, 2 steps) to 32 s (12 k-points, 13 steps) on 16 vCPUs (AMD EPYC), summing to 1.9 min.", "r²SCAN+rVV10 single point with band energies, 2 runs (66 atoms, 12 k-points): 33 s (bands at 52 k-points) and 37 s (bands at 95 k-points) on 16 vCPUs.", "Together these used 62 vCPU-minutes."]}}